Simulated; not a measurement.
{"material": "amorphous Ti₆₀Ta₃₁Ba₉ oxide", "family": "optical oxide films and glasses", "design": {"base": "Ti", "second": "Ba", "second_percent": 9, "third": "Ta", "third_percent": 31, "fourth": null, "fourth_percent": 0}, "nominal_atomic_percent": {"Ba": 2.94, "O": 67.37, "Ta": 10.11, "Ti": 19.58}, "method": "One cell of this glass, which learned potentials quenched from the melt and DFT then relaxed. One cell's values scatter about the glass's. Springs kept the hot anions from pairing. So fast a quench leaves more disorder than a real glass has, and the composition may really crystallise or unmix. VASP then calculated the cells in r²SCAN+rVV10 at one k-point, without spin. A cell counts as relaxed if no force is over 0.15 eV/Å. A learned potential proposes how the ions follow a strain or a field, and directions in which it slides are pinned. That can leave one cell's modulus a fifth too high. The moduli are Voigt's averages, an upper bound. Neighbours are counted within 1.32 times the cation's usual distance to its three nearest anions, and their means are over the cations. The mean bond length averages each kind of bond's median. The formation energy is from the elements' crystals and molecules, whose runs had their own cutoff and k-meshes, with no correction. The electrons' responses are plain r²SCAN's. The spectrum is of independent electrons on a finer mesh, with the empty bands raised by HSE06's shift. Tauc's line is fitted where α is 30,000 to 200,000 per cm, and no gap is given where it ends well below the cells' lowest transitions. The index is at 633 nm, from ε∞ in a finite field, with that spectrum's dispersion.", "check_against_measurements": {"summary": "Against measurements on dense films and bulk glasses of oxides and oxynitrides, this method's mean error, and its root-mean-square error in a change, were: density 1% low and 5% (45 cases); Young's modulus 18% low and 21% (29 cases); index 1% high and 3% (34 cases); dielectric constant κ 3% low and 37% (76 cases); Tauc gap 13% low and 23% (31 cases, and 1 with no value). Over amorphous materials of all sorts, they were 1% high and 2% for 50 bond lengths, and 1% high and 13% for 53 coordination numbers. No formation energy or thermal conductivity was compared.", "properties": {"density": {"bar": "met", "least_change_taken_as_resolved": "12%"}, "Young's modulus": {"bar": "missed, with an error in a change of 21% (23% among films), against a bar of 11% and 64% for predicting no change", "least_change_taken_as_resolved": "26%"}, "refractive index": {"bar": "missed, with an error in a change of 4.1% among films, against a bar of 3.5% and 19% for predicting no change", "least_change_taken_as_resolved": "7%"}, "dielectric constant κ": {"bar": "missed, with an error in a change of 37% (45% among films), against a bar of 15% and 90% for predicting no change", "least_change_taken_as_resolved": "57%"}, "Tauc gap": {"bar": "missed, with an error in a change of 23%, against a bar of 9% and 39% for predicting no change", "least_change_taken_as_resolved": "26%"}, "mean bond length": {"bar": "missed, with an error in a change of 2.7% among films, against a bar of 2% and 22% for predicting no change", "least_change_taken_as_resolved": "4%"}, "mean coordination number": {"bar": "missed, with an error in a change of 13% (15% among films), against a bar of 10% and 69% for predicting no change", "least_change_taken_as_resolved": "17%"}}}, "atoms_in_the_cell": {"Ba": 3, "O": 66, "Ta": 10, "Ti": 19}, "density_g_per_cm3": 5.423, "youngs_modulus_gpa": 98.449, "mean_coordination": 6.094, "mean_bond_length_angstrom": 2.087, "formation_energy_ev_per_atom": -3.245, "static_dielectric_constant": 22.55, "refractive_index": 2.209, "tauc_gap_ev": 4.388, "bulk_modulus_gpa": 95.78, "shear_modulus_gpa": 37.047, "electronic_dielectric_constant": 4.643, "hse06_gap_between_levels_at_gamma_ev": 4.395, "failures": [], "structure_from_the_learned_potential": {"cubic_cell_side_angstrom": 10.859, "positions_angstrom": {"Ba": [[3.46, 5.331, 2.424], [9.13, 10.71, 1.312], [10.639, 0.185, 5.43]], "O": [[2.994, 7.603, 3.856], [9.302, 5.467, 4.94], [0.714, 0.936, 3.1], [6.491, 1.317, 7.994], [2.931, 3.352, 4.438], [5.691, 9.245, 0.491], [4.385, 9.001, 5.947], [1.314, 9.497, 2.015], [2.962, 10.503, 10.843], [6.941, 5.034, 3.036], [3.684, 2.083, 9.266], [7.986, 7.701, 3.089], [8.19, 7.407, 8.67], [10.473, 8.403, 8.476], [5.196, 7.435, 9.688], [3.505, 9.219, 8.236], [10.216, 8.034, 5.95], [9.691, 3.413, 0.181], [7.817, 8.1, 5.596], [10.387, 5.936, 10.117], [1.326, 3.974, 10.611], [8.096, 10.027, 9.674], [5.896, 3.304, 9.728], [8.602, 2.792, 4.255], [1.856, 9.478, 4.988], [1.653, 5.596, 5.158], [10.486, 8.538, 0.342], [6.468, 10.557, 5.715], [6.498, 0.009, 2.884], [2.537, 4.545, 7.796], [1.216, 6.36, 1.378], [8.809, 10.106, 3.871], [7.4, 1.388, 10.363], [2.002, 8.169, 9.874], [5.637, 6.747, 1.634], [0.818, 1.142, 0.559], [1.305, 2.369, 8.757], [5.823, 5.233, 8.151], [7.084, 5.128, 0.075], [2.967, 1.812, 2.297], [5.48, 8.629, 3.676], [7.938, 7.682, 0.248], [9.32, 5.606, 1.725], [7.489, 2.719, 1.651], [0.835, 3.921, 2.264], [10.753, 4.359, 6.996], [5.437, 2.557, 3.678], [3.869, 4.928, 10.394], [4.044, 0.553, 4.488], [5.262, 10.407, 9.308], [8.206, 3.158, 8.763], [5.132, 3.13, 6.45], [3.397, 7.977, 0.976], [7.622, 4.138, 6.467], [1.783, 7.576, 6.884], [8.869, 10.311, 7.258], [9.885, 1.141, 9.542], [1.336, 10.582, 7.761], [9.211, 1.949, 6.847], [6.663, 8.948, 7.796], [0.309, 3.006, 4.941], [3.816, 10.145, 2.461], [2.248, 2.183, 6.433], [0.031, 7.433, 3.656], [5.082, 1.361, 0.797], [4.077, 0.763, 7.017]], "Ta": [[9.332, 3.666, 5.847], [7.782, 3.298, 10.638], [7.596, 6.396, 1.757], [8.397, 1.009, 8.384], [3.897, 9.019, 10.099], [4.919, 0.976, 2.647], [1.4, 7.497, 4.964], [1.421, 2.628, 3.393], [5.259, 10.08, 7.209], [7.144, 9.492, 4.331]], "Ti": [[6.936, 8.729, 9.711], [1.514, 4.137, 6.275], [1.489, 8.747, 8.147], [0.227, 2.327, 10.248], [2.718, 3.793, 9.402], [9.27, 7.178, 4.528], [7.155, 3.285, 3.304], [2.461, 1.143, 7.951], [4.94, 8.428, 1.896], [2.083, 0.213, 1.566], [1.329, 8.095, 0.853], [3.566, 9.416, 4.393], [5.443, 1.443, 9.876], [8.797, 8.499, 7.241], [3.993, 2.143, 5.519], [9.622, 7.506, 9.921], [0.009, 5.055, 0.831], [6.431, 3.552, 7.698], [5.476, 5.599, 9.853]]}}, "structure_relaxed_by_dft": {"cubic_cell_side_angstrom": 10.863, "positions_angstrom": {"Ba": [[3.49, 5.334, 2.46], [9.146, 10.757, 1.197], [10.568, 0.183, 5.353]], "O": [[3.048, 7.6, 3.979], [9.341, 5.461, 4.954], [0.789, 0.928, 3.154], [6.531, 1.227, 7.918], [2.906, 3.389, 4.516], [5.607, 9.277, 0.491], [4.47, 9.184, 6.067], [1.277, 9.458, 2.019], [3.018, 10.577, 0.141], [6.934, 5.02, 2.994], [3.748, 1.986, 9.288], [7.974, 7.644, 3.102], [8.116, 7.386, 8.682], [10.371, 8.391, 8.525], [5.037, 7.518, 9.622], [3.07, 9.795, 8.436], [10.267, 8.019, 5.97], [9.711, 3.41, 0.111], [7.88, 8.157, 5.569], [10.401, 5.923, 10.063], [1.347, 3.932, 10.571], [8.081, 10.0, 9.669], [5.921, 3.224, 9.684], [8.632, 2.783, 4.254], [1.898, 9.524, 4.999], [1.639, 5.629, 5.291], [10.413, 8.5, 0.361], [6.708, 10.652, 5.588], [6.506, 10.838, 2.845], [2.598, 4.396, 7.792], [1.238, 6.309, 1.348], [8.888, 10.013, 3.681], [7.443, 1.371, 10.305], [1.943, 8.215, 9.897], [5.6, 6.768, 1.585], [0.805, 1.116, 0.625], [1.413, 2.18, 8.843], [5.832, 5.266, 8.198], [7.03, 5.107, 0.055], [3.007, 1.835, 2.336], [5.495, 8.613, 3.678], [7.839, 7.688, 0.239], [9.303, 5.608, 1.641], [7.586, 2.693, 1.615], [0.833, 3.905, 2.244], [10.768, 4.294, 7.039], [5.499, 2.585, 3.591], [3.9, 4.88, 10.387], [4.135, 0.606, 4.532], [5.303, 10.318, 9.247], [8.214, 3.149, 8.73], [5.125, 3.135, 6.493], [3.341, 8.027, 0.989], [7.621, 4.145, 6.453], [1.846, 7.716, 6.961], [8.893, 10.308, 7.274], [9.928, 1.102, 9.557], [0.978, 10.633, 7.618], [9.243, 1.942, 6.839], [6.693, 8.956, 7.743], [0.302, 3.025, 4.934], [3.792, 10.157, 2.563], [2.205, 2.057, 6.45], [0.091, 7.414, 3.683], [5.151, 1.364, 0.797], [4.106, 0.777, 7.043]], "Ta": [[9.343, 3.669, 5.853], [7.78, 3.29, 10.614], [7.562, 6.381, 1.723], [8.467, 1.016, 8.382], [3.795, 9.114, 10.111], [4.934, 0.999, 2.647], [1.424, 7.522, 5.053], [1.451, 2.656, 3.414], [5.565, 10.332, 7.08], [7.222, 9.443, 4.194]], "Ti": [[6.852, 8.77, 9.673], [1.52, 4.08, 6.289], [1.339, 8.872, 8.177], [0.279, 2.286, 10.274], [2.78, 3.667, 9.401], [9.329, 7.175, 4.529], [7.211, 3.277, 3.259], [2.422, 0.873, 7.949], [4.884, 8.457, 1.897], [2.049, 0.193, 1.693], [1.265, 8.059, 0.848], [3.615, 9.428, 4.47], [5.443, 1.381, 9.869], [8.772, 8.495, 7.271], [3.935, 2.119, 5.616], [9.543, 7.465, 9.95], [0.005, 5.033, 0.773], [6.423, 3.593, 7.699], [5.428, 5.696, 9.867]]}}, "run_times": ["melt and quench on the learned potential PET-MAD-S 1.6 (with VASP's single points, to correct its pressure), 6 runs (98 to 101 atoms): 6,879 to 9,375 s each on 4 vCPUs (AMD EPYC).", "r²SCAN+rVV10 relaxation in VASP, 6 runs (98 to 101 atoms): 857 to 4,050 s each on 16 vCPUs (AMD EPYC, Intel Xeon).", "r²SCAN response to a field in VASP, 4 runs (98 to 101 atoms): 2,697 to 3,599 s each on 16 vCPUs (AMD EPYC).", "r²SCAN+rVV10 force constants in VASP, 4 runs (98 to 101 atoms): 999 to 1,335 s each on 16 vCPUs (AMD EPYC, Intel Xeon).", "r²SCAN+rVV10 elastic constants in VASP, 6 runs (98 to 101 atoms): 926 to 1,793 s each on 16 vCPUs (AMD EPYC, Intel Xeon).", "HSE06 levels in VASP, 4 runs (98 to 101 atoms): 224 to 494 s each on 16 vCPUs (AMD EPYC, Intel Xeon).", "r²SCAN optical spectrum in VASP, 4 runs (98 to 101 atoms): 882 to 1,172 s each on 16 vCPUs (AMD EPYC, Intel Xeon)."]}